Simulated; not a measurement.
{"formula": "GeAs", "space_group": "C2/m", "property": "large polarons", "method": {"name": "r²SCAN+rVV10, by Fröhlich's model and Feynman's solution of it, from the band masses, the Born charges and the vibrations at Γ, with the response to a field in r²SCAN", "program": "dft", "known_error": "In our tests on six simple semiconductors and halides, the electrons' coupling lay within 20% of the value that follows from measurements in five (listed by Devreese, arXiv:cond-mat/0004497) and was half of it in CuCl (whose measured phonon we took from memory), and holes, edges of d or f bands and compounds of Pb, Bi or Po weren't tested."}, "notes": ["Spin–orbit coupling is left out. Where an edge is made of the levels of As, other than s levels, it can change that carrier's mass severalfold, and the other values change with the mass.", "Masses are in electron masses, at the polar phonons' energy from each band edge, and α is the Fröhlich coupling. The model leaves out short-range forces, which can trap a carrier whatever its α.", "Here k is in the reciprocal vectors of the cell that is given."], "caution": "Some of these results are doubtful; see the notes after them.", "structure": {"cell": {"a": 15.964, "b": 3.783, "c": 9.617, "beta": 102.86}, "sites": [["Ge", "4i", 0.0678, 0, 0.0901], ["Ge", "4i", 0.2576, 0, 0.7117], ["Ge", "4i", 0.3713, 0, 0.578], ["As", "4i", 0.034, 0, 0.3301], ["As", "4i", 0.3426, 0, 0.3171], ["As", "4i", 0.3433, 0, 0.9561]], "relaxed_in": "r²SCAN+rVV10", "starting_structure": "a calculated one from the Materials Project"}, "values": {"electron_frohlich_coupling": 0.038, "electron_polaron_binding_meV": 0.92, "electron_polaron_mass_m_e": 0.12, "hole_frohlich_coupling": 0.08, "hole_polaron_binding_meV": 2.0, "hole_polaron_mass_m_e": 0.32, "mean_longitudinal_polar_phonon_meV": 25}, "ground_state": {"method": "r²SCAN+rVV10", "program": "dft", "energy_above_hull_meV_per_atom": 0, "magnetic_order": "none"}, "notes_on_the_results": {"notes": ["ε∞ is 13.09 and ε₀ is 13.9, and 1/ε∞ − 1/ε₀, as a mean over directions, is 0.00440. The longitudinal polar modes that screen most lie between 16 and 34 meV.", "Electrons, at the zone-boundary point k = (1, 0, −0.5): the conductivity mass is 0.12, and α uses ⟨√m⟩² = 0.13. Summed over the polar modes, α is 0.04, and with a mean phonon of 24 meV the length √(ħ/2mω) is 34.9 Å. The polaron is bound by 0.92 meV, and its mass is 0.12. Another valley at a point near k = (0.16, 0.38, 0.48), 0.13 eV further from the gap, is left out.", "Holes, at a point near k = (1, 0.03, −0.5): the conductivity mass is 0.32, and α uses ⟨√m⟩² = 0.51. Summed over the polar modes, α is 0.08, and with a mean phonon of 25 meV the length √(ħ/2mω) is 17.2 Å. The polaron is bound by 2.0 meV, and its mass is 0.32. With the band's anisotropy, the coupling is taken to add to the polaron's mass as α = 0.13 would in a round band. By direction and band, the masses run from about 0.11 to 3.3 or more, so one mass stands for them only roughly.", "With so narrow a calculated gap, ε∞ and a light band's mass can be far off, and the polarons' values with them.", "The remaining notes are on the crystal's structure and ground state.", "At its size, the gap in r²SCAN+rVV10 is typically 20 to 40% too narrow, by our tests, and can be under half the real one."]}, "run_times": {"this_property": ["r²SCAN+rVV10 finite-difference Γ-point phonons with their ground state (12 atoms, 144 k-points): 3.3 min on 16 vCPUs (AMD EPYC).", "r²SCAN DFPT permittivity and Born charges with their ground state (12 atoms, 144 k-points, further k-points of its own for the field's response): 1.8 min on 16 vCPUs (AMD EPYC).", "r²SCAN+rVV10 single point with band energies, 8 runs (12 atoms, 96 k-points): from 8 s (bands at 8 k-points) to 20 s (bands at 197 k-points) on 16 vCPUs (AMD EPYC), summing to 90 s.", "r²SCAN+rVV10 single point with band energies (12 atoms, 96 k-points, bands at 1 k-point): 16 s on 4 vCPUs (AMD EPYC).", "Together these used 1.8 vCPU-hours."]}}